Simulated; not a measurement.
{"formula": "C8H11N3O3S", "space_group": "P-1", "property": "relaxed structure and formation energy", "method": {"name": "r²SCAN+rVV10", "program": "dft", "known_error": "On molecular and organic crystals with hydrogen in our tests, none with a Hubbard U, it put 14 formation energies 0.1 eV per atom below their measured enthalpies, and made volumes 5% too small, on average. Its competing phases and elements may have used any of our builds. Put on one zero, their energies agreed within 0.13 meV per atom in nine of ten, but about one magnetic run in fifty ended in another state."}, "notes": ["DFT took every step of the relaxation. No distortion of lower symmetry was looked for, except any that an order of spins or orbitals brings, so the crystal may be unstable against one.", "The hull is built from a list of measured and predicted phases of these elements, in the same method. Most of those were relaxed by a learned potential and then loosely by DFT, which in a few left the potential's cell as it was.", "The formation energy leaves out zero-point energy, which matters with so much hydrogen, and in our tests those of compounds rich in N–H bonds lay 0.06 to 0.19 eV per atom below their measured enthalpies.", "The cohesive energy is relative to free atoms, and not to free molecules.", "An organic compound can lie far above the hull and still keep, since its bonds change only over high barriers.", "The groups are judged by their atoms' distances, and leave out bonds to metals.", "A label such as C1 counts that element's sites, in the structure's order.", "The formation energy is relative to graphite, H₂ molecules, O₂ molecules, N₂ molecules and orthorhombic S₈.", "Our list of phases has no other structure of this formula, so none was compared.", "In a crystal of molecules, the gap in r²SCAN+rVV10 was typically 35 to 45% narrower than by G₀W₀ in our tests."], "caution": "Some of these results are doubtful; see the notes after them.", "values": {"formation_energy_eV_per_atom": -0.265, "energy_above_hull_meV_per_atom": 235, "cohesive_energy_eV_per_atom": 4.63, "band_gap_eV": 3.75, "gap_is_direct": false, "least_direct_gap_eV": 3.79, "density_g_per_cm3": 1.52, "volume_Å3_per_atom": 9.62, "magnetic_order": "none", "covalent_groups_of_non_metals_per_formula_unit": {"C8H11N3O3S": 1}, "dimensions_of_bonding": 0, "is_polar": false, "nearest_neighbours_Å": {"H–N": 1.02, "C–H": 1.08, "C–O": 1.24, "C–N": 1.33, "C–C": 1.38, "O–S": 1.44}, "neighbours": {"C1 and C4": "1 H at 1.08 Å and 2 C at 1.38 to 1.40 Å (C–C–C 118 to 120°)", "C2": "1 N at 1.33 Å, 1 C at 1.40 Å (N–C–C 124°) and 1 S at 1.80 Å", "C3": "3 C (2 at 1.40 and 1 at 1.50 Å)", "C5": "1 H at 1.08 Å, 1 N at 1.33 Å and 1 C at 1.39 Å (N–C–C 123°)", "C6 and C8": "3 H at 1.09 Å and 1 N at 1.46 Å", "C7": "1 O at 1.24 Å, 1 N at 1.34 Å and 1 C at 1.50 Å", "H1, H2, H4, H5, H6, H7, H8, H10 and H11": "1 C at 1.08 to 1.09 Å", "H3": "1 N at 1.03 Å, facing 1 N at 1.92 Å (N–H···N 156°)", "H9": "1 N at 1.02 Å, facing 1 O at 1.87 Å (N–H···O 159°)", "O1 and O2": "1 S at 1.44 Å", "O3": "1 C at 1.24 Å", "N1": "2 C at 1.33 Å (119° apart)", "N2": "2 H at 1.02 and 1.03 Å (117° apart) and 1 S at 1.60 Å", "N3": "3 C (1 at 1.34 and 2 at 1.46 Å)", "S": "2 O at 1.44 Å (119° apart), 1 N at 1.60 Å and 1 C at 1.80 Å"}, "lowest_mixture_of_other_formulas": [{"formula": "(NH4)2SO4", "space_group": "Pna2_1", "share_of_atoms": 0.288, "formation_energy_eV_per_atom": -0.92, "structure_is_from": "the Materials Project"}, {"formula": "C", "share_of_atoms": 0.288}, {"formula": "(NH4)2S", "space_group": "Fm-3m", "share_of_atoms": 0.211, "formation_energy_eV_per_atom": -0.377, "structure_is_from": "OQMD"}, {"formula": "NH4CH2O2N", "space_group": "Ibam", "share_of_atoms": 0.211, "formation_energy_eV_per_atom": -0.731, "structure_is_from": "the Materials Project"}], "energy_above_that_mixture_meV_per_atom": 235}, "structure": {"cell": {"a": 7.654, "b": 7.914, "c": 9.082, "alpha": 77.35, "beta": 96.24, "gamma": 111.14}, "sites": [["C", "2i", -0.0053, -0.0088, 0.2065], ["C", "2i", 0.0721, 0.7318, 0.1867], ["C", "2i", 0.131, 0.9089, 0.2189], ["C", "2i", 0.1871, 0.1015, 0.8389], ["C", "2i", 0.2281, 0.2744, 0.8734], ["C", "2i", 0.2723, 0.0911, 0.4757], ["C", "2i", 0.3333, 0.0251, 0.2351], ["C", "2i", 0.4291, 0.7388, 0.6505], ["H", "2i", 0.0341, 0.1299, 0.2279], ["H", "2i", 0.1547, -0.0386, 0.4849], ["H", "2i", 0.2107, 0.5591, 0.9639], ["H", "2i", 0.2207, 0.2061, 0.4614], ["H", "2i", 0.2957, 0.0411, 0.851], ["H", "2i", 0.3408, 0.7497, 0.7312], ["H", "2i", 0.3668, 0.3501, 0.9142], ["H", "2i", 0.3583, 0.0895, 0.5795], ["H", "2i", 0.3861, 0.7659, -0.0078], ["H", "2i", 0.3639, 0.7501, 0.5379], ["H", "2i", 0.4468, 0.6041, 0.6806], ["O", "2i", 0.1058, 0.4091, 0.2376], ["O", "2i", 0.3778, 0.6719, 0.3035], ["O", "2i", 0.4379, 0.043, 0.1333], ["N", "2i", 0.1012, 0.3566, 0.8592], ["N", "2i", 0.3026, 0.6344, 0.0373], ["N", "2i", 0.3883, 0.1152, 0.3506], ["S", "2i", 0.2242, 0.6002, 0.202]], "relaxed_in": "r²SCAN+rVV10", "before_relaxation": {"source": "a measured one from the Crystallography Open Database", "space_group": "P-1", "cell": {"a": 7.819, "b": 8.042, "c": 9.551, "alpha": 91.26, "beta": 90.92, "gamma": 112.66}, "sites": [["C", "2i", 0.004, 0.0436, 0.1989], ["C", "2i", 0.062, 0.7761, 0.1799], ["C", "2i", 0.1311, 0.9613, 0.2082], ["C", "2i", 0.178, 0.0574, 0.8381], ["C", "2i", 0.2294, 0.2382, 0.8666], ["C", "2i", 0.2855, 0.1477, 0.4692], ["C", "2i", 0.3352, 0.0749, 0.2259], ["C", "2i", 0.4107, 0.7024, 0.6439], ["H", "2i", 0.0423, 0.1668, 0.2177], ["H", "2i", 0.1816, 0.0343, 0.462], ["H", "2i", 0.22, 0.58, 0.981], ["H", "2i", 0.2419, 0.2438, 0.4774], ["H", "2i", 0.2644, 0.0042, 0.8437], ["H", "2i", 0.3347, 0.7496, 0.6961], ["H", "2i", 0.3519, 0.3055, 0.8939], ["H", "2i", 0.3603, 0.1498, 0.5505], ["H", "2i", 0.361, 0.752, 0.018], ["H", "2i", 0.3705, 0.6855, 0.5472], ["H", "2i", 0.4002, 0.5889, 0.6808], ["O", "2i", 0.0874, 0.4677, 0.2135], ["O", "2i", 0.3513, 0.743, 0.29], ["O", "2i", 0.4349, 0.0816, 0.1262], ["N", "2i", 0.1126, 0.3226, 0.8571], ["N", "2i", 0.2952, 0.653, 0.0418], ["N", "2i", 0.3958, 0.1706, 0.3448], ["S", "2i", 0.2069, 0.6496, 0.1902]]}}, "measured": ["The calculation began from the structure of COD 8102769 (Zeitschrift für Kristallographie - New Crystal Structures 225, 509, 2010)."], "notes_on_the_results": {"notes": ["The crystal's relaxation moved far from the starting structure.", "Its volume ends 10% smaller than in the measured structure from which it began. The calculation leaves out thermal and zero-point expansion.", "The strongest bonds, judged by their lengths, form separate C₈H₁₁O₃N₃S groups, and the shortest contact between those is H–O at 1.87 Å. Between atoms other than H it is O–N at 2.85 Å.", "Started from a learned potential's guess instead, DFT ends with 48 of the 52 atoms over 0.15 Å from the places that are given, by up to 0.94 Å for H, in a cell that is strained by up to 13%. That is 65 meV higher for all 52 atoms together, though on another k-mesh.", "No moments survive from a start with parallel spins.", "The band gap is indirect, from the zone-boundary point k = (0, 0.5, 0) to a point near k = (0.11, 0.29, 0.42). The least direct gap lies at a point near k = (0.03, 0.43, 0.17). Here k is in the reciprocal axes of the conventional cell."]}, "run_times": {"relaxation_and_ground_state": ["The learned potential PET-MAD, first guess at the structure, which DFT may not use (52 atoms): 39 s on 4 vCPUs (AMD EPYC).", "r²SCAN+rVV10 single point, 2 runs (52 atoms, 3×3×3 k-mesh, spin-polarised): 17 to 53 s each on 16 vCPUs (Intel Xeon).", "r²SCAN+rVV10 relaxation, 7 runs (52 atoms): from 14 s (3×3×3 k-mesh, 2 steps) to 86 s (3×3×3 k-mesh, 18 steps) on 16 vCPUs (Intel Xeon), summing to 5.2 min.", "r²SCAN+rVV10 single point with band energies, 3 runs (52 atoms, 3×3×3 k-mesh): from 20 s (bands at 15 k-points) to 51 s (bands at 84 k-points) on 16 vCPUs (Intel Xeon), summing to 1.8 min.", "Together these used 2.2 vCPU-hours."]}}